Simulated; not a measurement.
{"formula": "C14H14BrN", "space_group": "P-1", "property": "refractive index and optical absorption", "method": {"name": "r²SCAN+rVV10 by independent particles, moved to HSE06's gap, without excitons, local fields, phonons or spin–orbit coupling", "program": "dft", "known_error": "In our tests on three crystals of molecules or rare-gas atoms the refractive index was 6 to 9% too high, partly because their relaxed cells are denser than the measured ones."}, "notes": ["Local fields, which are strong in a molecule or a molecular ion, would lower the index most along its bonds, and can halve the birefringence.", "The onsets rest on HSE06's gap, which is too narrow in such crystals, and leave out excitons, which lower a real edge and so take back much of that error, or reverse it. In our two tests, that gap lay 0.3 and 0.4 eV above the measured edge of absorption.", "Coordinates of k are in the reciprocal axes of the conventional cell.", "The remaining notes are on the crystal's structure and ground state.", "In a crystal of molecules, the gap in r²SCAN+rVV10 was typically 35 to 45% narrower than by G₀W₀ in our tests."], "structure": {"cell": {"a": 7.246, "b": 7.856, "c": 10.295, "alpha": 84.42, "beta": 78.32, "gamma": 78.87}, "sites": [["C", "2i", 0.006, 0.0802, 0.2763], ["C", "2i", 0.1162, 0.7392, 0.5502], ["C", "2i", 0.1609, 0.1462, 0.3307], ["C", "2i", 0.1551, 0.4644, 0.7432], ["C", "2i", 0.1714, 0.783, 0.6763], ["C", "2i", 0.1763, 0.3172, 0.8292], ["C", "2i", 0.1887, 0.6243, 0.7734], ["C", "2i", 0.2318, 0.3262, 0.9492], ["C", "2i", 0.2424, 0.6283, 0.896], ["C", "2i", 0.2646, 0.483, 0.9834], ["C", "2i", 0.2881, 0.6898, 0.4513], ["C", "2i", 0.2934, 0.6083, 0.3261], ["C", "2i", 0.3713, 0.8304, 0.6216], ["C", "2i", 0.4319, 0.7434, 0.4921], ["H", "2i", 0.0147, 0.0458, 0.6734], ["H", "2i", 0.0399, 0.0674, 0.1693], ["H", "2i", 0.1128, 0.454, 0.6495], ["H", "2i", 0.1499, 0.1954, 0.802], ["H", "2i", 0.1935, 0.688, 0.2683], ["H", "2i", 0.225, 0.2429, 0.2605], ["H", "2i", 0.25, 0.2125, 0.017], ["H", "2i", 0.2775, 0.0424, 0.3505], ["H", "2i", 0.2478, 0.4822, 0.3488], ["H", "2i", 0.3072, 0.4929, 0.0768], ["H", "2i", 0.361, 0.9719, 0.6048], ["H", "2i", 0.4366, 0.5911, 0.265], ["H", "2i", 0.4729, 0.7869, 0.688], ["H", "2i", 0.4228, 0.2686, 0.5639], ["N", "2i", 0.0621, 0.2285, 0.4555], ["Br", "2i", 0.2895, 0.8385, 0.9525]], "relaxed_in": "r²SCAN+rVV10", "starting_structure": "a measured one from the Crystallography Open Database"}, "values": {"refractive_index_at_long_wavelengths": 1.78, "electronic_permittivity": 3.17, "refractive_index_at_589_nm": 1.82, "refractive_index_at_589_nm_by_polarisation": {"at 52° from c": 1.73, "at 44° from b": 1.79, "at 42° from a": 1.93}, "birefringence_at_long_wavelengths": 0.181, "birefringence_at_589_nm": 0.203, "abbe_number": 26, "onset_of_direct_absorption_at_1_per_μm_eV": 4.46, "onset_above_band_gap_eV": 0.06, "onset_of_direct_absorption_at_10_per_μm_eV": 4.77, "direct_absorption_at_589_nm_per_μm": 0, "efficiency_of_an_ideal_solar_cell_0.5_μm_thick_by_direct_absorption_percent": 0.0}, "ground_state": {"method": "r²SCAN+rVV10", "program": "dft", "energy_above_hull_meV_per_atom": 226, "magnetic_order": "none"}, "notes_on_the_results": {"notes": ["Every transition is moved up by 0.89 eV, which makes the least direct gap 4.40 eV, as in HSE06. That is also its band gap, to within 0.02 eV.", "The transition across r²SCAN+rVV10's least direct gap, at the zone-boundary point k = (0, 0, 0.5), is forbidden or nearly so: its Kane energy 2|p|²/m is under 0.01 eV. The first transition at that point whose mean Kane energy is 1 eV or more lies 0.50 eV higher.", "Some polarisation reaches 1 per μm at 4.43 eV, and at 5.08 eV all of them do, a spread of 0.65 eV. The first polarisation lies at 13° from a and the last at 32° from c, 90° apart.", "Up to 11 eV, the mean ε₂, smoothed by 0.1 eV, has peaks of 2.6 at 4.9 eV, 4.7 at 6.0 eV and 1.4 at 7.6 eV.", "The remaining notes are on the crystal's structure and ground state.", "Its volume ends 6% smaller than in the measured structure from which it began. The calculation leaves out thermal and zero-point expansion."]}, "run_times": {"this_property": ["HSE06 single point with band energies (60 atoms, 12 k-points, bands at 7 k-points): 25 s on 16 vCPUs (AMD EPYC).", "r²SCAN+rVV10 single point with independent-particle optics (60 atoms, 32 k-points, 8-point k-mesh for the optics, 222 bands, k·p interpolation between the k-points): 27 s on 16 vCPUs (AMD EPYC).", "r²SCAN+rVV10 single point with independent-particle optics (60 atoms, 32 k-points, 1 k-point for the optics, 89 empty bands): 26 s on 16 vCPUs (AMD EPYC).", "Together these used 21 vCPU-minutes."]}}